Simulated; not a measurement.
{"formula": "MnF2", "space_group": "P4_2/mnm", "property": "a magnetic insulator's quasiparticle gap, and each spin's band edges", "method": {"name": "spin-polarised G₀W₀, starting from the crystal as relaxed in r²SCAN+U (U = 1.7 eV on Mn)", "program": "VASP 6.6.1; our DFT code", "settings": {"start": "r²SCAN"}, "as_run": ["G₀W₀ from r²SCAN, by VASP, on its structure and magnetic order from r²SCAN+U, with the screening's full dependence on frequency and without spin–orbit coupling or phonons. The d orbitals of Mn are filled as in the ground state, but neither r²SCAN nor G₀W₀ has a U.", "The shifts are those of like states in self-consistent r²SCAN+U, at the edges' k-points and others near them in energy. That run has a U of 4 eV, starts from the collinear filling of the d orbitals, and tries no other."], "by_quantity": ["band gap, least direct gap: G₀W₀ from r²SCAN", "band gap: G₀W₀ from r²SCAN with spin–orbit coupling"], "spin_orbit_shift_from": {"band gap": "r²SCAN+U"}, "in_general": "One step of many-body perturbation theory corrects each spin's band edges, in the ground state's magnetic order. Multiplets and phonons are left out, as is spin–orbit coupling unless named. Against 15 magnets' measured, mostly optical gaps, G₀W₀ from r²SCAN missed by 0.35 eV on average. From HSE06 it was near for Mn²⁺, and otherwise 0.8–1.8 eV too wide. In one more, nearly gapless in r²SCAN, both were far too narrow. VASP calculates every self-energy. Our own scripts extrapolate its results in mesh and basis, carry the basis's effect from state to state by a fit, interpolate between k-points, and add spin–orbit shifts from r²SCAN+U, or else PBEsol+U.", "caveats": ["In tests on several magnets, a second GW code with other pseudopotentials gave gaps up to 0.6 eV wider or narrower, which the stated numerical error doesn't cover."]}, "notes": ["G₀W₀ from r²SCAN, by VASP, on its structure and magnetic order from r²SCAN+U, with the screening's full dependence on frequency and without spin–orbit coupling or phonons. The d orbitals of Mn are filled as in the ground state, but neither r²SCAN nor G₀W₀ has a U."], "structure": {"cell": {"a": 4.887, "c": 3.319}, "sites": [["Mn", "2a", 0, 0, 0], ["F", "4f", 0.3051, 0.3051, 0]], "relaxed_in": "r²SCAN+U (U = 1.7 eV on Mn)", "starting_structure": "a measured one from the Crystallography Open Database"}, "values": {"band_gap_by_G₀W₀_from_r²SCAN_in_eV": 6.07, "least_direct_gap_within_one_spin_by_G₀W₀_from_r²SCAN_in_eV": 6.1, "splitting_of_the_conduction_edge_between_the_spins_by_G₀W₀_from_r²SCAN_in_eV": 0, "splitting_of_the_valence_edge_between_the_spins_by_G₀W₀_from_r²SCAN_in_eV": 0, "edges_in_opposite_spins_by_G₀W₀_from_r²SCAN": false, "band_gap_of_the_r²SCAN_run_from_which_G₀W₀_starts_in_eV": 2.95, "margin_from_the_conduction_edge_up_to_the_lowest_empty_d_level_by_G₀W₀_from_r²SCAN_in_eV": 2.3, "band_gap_by_G₀W₀_from_r²SCAN_with_spin–orbit_coupling_in_eV": 6.08, "splitting_of_the_conduction_edge_between_the_spins_by_G₀W₀_from_r²SCAN_with_spin–orbit_coupling_in_eV": 0, "margin_from_the_conduction_edge_up_to_the_lowest_empty_d_level_by_G₀W₀_from_r²SCAN_with_spin–orbit_coupling_in_eV": 2.29}, "notes_on_the_results": {"notes": ["Band gap by G₀W₀: 6.07 eV, indirect, from R to Γ. The least direct gap is 6.10 eV, at Γ. Other k-points, in another valley or along a flat band, lie so near an edge in energy that whether the gap is direct is too close to tell.", "By their charge within the atoms' spheres, the states at the top are 78% Mn d and 18% F p, and those at the bottom 12% F s and 12% Mn s. At the bottom, most of the charge lies between the spheres. At the k-points that were calculated, the lowest empty level with 35% or more of its charge in d orbitals lies 2.30 eV above the bottom. It has 77% in them, with most on Mn. In r²SCAN that margin is 1.01 eV. In these runs r²SCAN's own gap is 2.95 eV, and these two states lie 3.01 eV apart in it. The electrons' permittivity ε∞, in the RPA on r²SCAN's orbitals, is 2.4 on the finest mesh. The quasiparticles' weights Z are 0.77 at the top and 0.86 at the bottom.", "Convergence: meshes of 8 and 16 k-points, with the screening and the empty bands cut off at 100 eV, put the two edge states 5.78 eV apart. Extrapolating the mesh changes that by −0.01 eV, and extrapolating the basis by +0.31 eV. These steps are numerical, and only their sum is G₀W₀'s gap. The basis's effect was found on a coarse mesh, with cutoffs of up to 400 eV, and carried to these states by a fit on their orbitals. The gap's numerical error is about ±0.12 eV, mostly from the basis.", "With spin–orbit coupling and the spins along c, the gap is 6.08 eV and the lowest empty d level lies 2.29 eV above the bottom. The shifts are those of like states in self-consistent r²SCAN+U, at the edges' k-points and others near them in energy. That run has a U of 4 eV, starts from the collinear filling of the d orbitals, and tries no other."], "on_the_method": {"caveats": ["The gap's numerical error is about ±0.12 eV, mostly from the basis."], "uncertainty_of_the_calculation": {"band gap": "0.12 eV"}}}, "run_times": {"this_calculation": ["Our DFT code, r²SCAN+U single point with band energies (6 atoms, 448 k-points, bands at 3 k-points, spin-polarised): 46 s on 4 vCPUs (Intel Xeon)."]}}